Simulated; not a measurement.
{"formula": "C18H13N3", "space_group": "P-1", "property": "effective masses", "method": {"name": "r²SCAN+rVV10 without spin–orbit coupling or phonons, as the bare bands' conductivity masses, averaged over each edge's carriers at 300 K", "program": "The DFT code and BoltzTraP2 26.3.1"}, "notes": ["A carrier's mass is the harmonic mean over directions.", "The distance to the next band is the least at one k-point, among the states within 0.1 eV of the edge.", "Coordinates of k are in the reciprocal axes of the conventional cell.", "The remaining notes are on the crystal's structure and ground state.", "In a crystal of molecules, the gap in r²SCAN+rVV10 was typically 35 to 45% narrower than by G₀W₀ in our tests."], "structure": {"cell": {"a": 7.206, "b": 8.537, "c": 10.785, "alpha": 77.09, "beta": 89.44, "gamma": 89.04}, "sites": [["C", "2i", 0.0134, 0.4325, 0.1791], ["C", "2i", 0.0218, 0.2887, 0.1381], ["C", "2i", 0.0687, 0.5644, 0.7039], ["C", "2i", 0.1176, 0.8471, 0.6834], ["C", "2i", 0.1363, 0.7085, 0.6343], ["C", "2i", 0.1925, 0.9832, 0.5888], ["C", "2i", 0.1968, 0.796, 0.2232], ["C", "2i", 0.2183, 0.7519, 0.5055], ["C", "2i", 0.2506, 0.9274, 0.4807], ["C", "2i", 0.2484, 0.8319, 0.0959], ["C", "2i", 0.2791, 0.2373, 0.5027], ["C", "2i", 0.3055, 0.6895, 0.3122], ["C", "2i", 0.3326, 0.0358, 0.3811], ["C", "2i", 0.346, 0.1938, 0.3935], ["C", "2i", 0.4073, 0.7632, 0.0533], ["C", "2i", 0.4612, 0.6154, 0.2701], ["C", "2i", 0.4621, 0.8035, 0.9156], ["C", "2i", 0.488, 0.3458, 0.8573], ["H", "2i", 0.0738, 0.5398, 0.1209], ["H", "2i", 0.084, 0.286, 0.0464], ["H", "2i", 0.076, 0.455, 0.6685], ["H", "2i", 0.0724, 0.8498, 0.2542], ["H", "2i", 0.1642, 0.9158, 0.0277], ["H", "2i", 0.2842, 0.3621, 0.5098], ["H", "2i", 0.3829, 1.0003, 0.2966], ["H", "2i", 0.3638, 0.4008, 0.888], ["H", "2i", 0.4169, 0.7103, 0.8677], ["H", "2i", 0.4053, 0.2848, 0.3178], ["H", "2i", 0.3875, 0.1877, 0.0958], ["H", "2i", 0.4557, 0.468, 0.6609], ["H", "2i", 0.3984, 0.9169, 0.8664], ["N", "2i", 0.0419, 0.8518, 0.7952], ["N", "2i", 0.2042, 0.1335, 0.6019], ["N", "2i", 0.2534, 0.6465, 0.4402]], "relaxed_in": "r²SCAN+rVV10", "starting_structure": "a measured one from the Crystallography Open Database"}, "values": {"electron_mass_mₑ": 8.0, "electron_masses_by_direction_mₑ": {"at 13° from b": 4.2, "at 4° from [10−1]": 8.8, "at 23° from [101]": 40}, "electron_density_of_states_mass_mₑ": 7.7, "effective_density_of_conduction_states_at_300_K_per_cm3": 5.3e+20, "conduction_bottom_at": "near k = (−0.21, 0.47, 0.25)", "distance_to_the_next_conduction_band_eV": 0.02, "hole_mass_mₑ": 4.9, "hole_masses_by_direction_mₑ": {"at 10° from the normal to the ac plane": 3.1, "at 9° from c": 3.9, "at 11° from the normal to the bc plane": 41}, "hole_density_of_states_mass_mₑ": 5.9, "effective_density_of_valence_states_at_300_K_per_cm3": 3.6e+20, "valence_top_at": "zone-boundary point k = (0, 0.5, 0)", "distance_to_the_next_valence_band_eV": 0.0}, "ground_state": {"method": "r²SCAN+rVV10", "program": "dft", "energy_above_hull_meV_per_atom": 213, "magnetic_order": "none"}, "notes_on_the_results": {"notes": ["The remaining notes are on the crystal's structure and ground state.", "Its volume ends 8% smaller than in the measured structure from which it began. The calculation leaves out thermal and zero-point expansion."], "on_the_method": {"known_error": "We have no test on crystals of molecules or on bands as narrow as its electrons' and holes', whose masses depend strongly on the functional, and whose real carriers often hop as small polarons."}}, "run_times": {"this_property": ["r²SCAN+rVV10 single point with band energies, 6 runs (68 atoms, 18 k-points): from 11 s (bands at 1 k-point) to 2.3 min (bands at 320 k-points) on 16 vCPUs (Intel Xeon), summing to 6.9 min.", "BoltzTraP2, band interpolation and Boltzmann transport (68 atoms, 4 bands, 324 irreducible k-points): 3 s on 4 vCPUs (AMD EPYC).", "Together these used 1.8 vCPU-hours."]}}